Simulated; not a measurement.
{"material": "amorphous Si₇₈B₂₂ oxide", "family": "silicate glasses and oxynitrides", "design": {"base": "Si", "second": "B", "second_percent": 22, "third": null, "third_percent": 0, "fourth": null, "fourth_percent": 0, "nitrogen": 0}, "nominal_atomic_percent": {"B": 7.61, "O": 65.4, "Si": 26.99}, "method": "One cell of this glass, which learned potentials quenched from the melt and DFT then relaxed. One cell's values scatter about the glass's. Springs kept the hot anions from pairing. So fast a quench leaves more disorder than a real glass has, and the composition may really crystallise or unmix. VASP then calculated the cells in r²SCAN+rVV10 at one k-point, without spin. A cell counts as relaxed if no force is over 0.15 eV/Å. A learned potential proposes how the ions follow a strain or a field, and directions in which it slides are pinned. That can leave one cell's modulus a fifth too high. The moduli are Voigt's averages, an upper bound. Neighbours are counted within 1.32 times the cation's usual distance to its three nearest anions, and their means are over the cations. The mean bond length averages each kind of bond's median. The formation energy is from the elements' crystals and molecules, whose runs had their own cutoff and k-meshes, with no correction. The electrons' responses are plain r²SCAN's. The spectrum is of independent electrons on a finer mesh, with the empty bands raised by HSE06's shift. Tauc's line is fitted where α is 30,000 to 200,000 per cm, and no gap is given where it ends well below the cells' lowest transitions. The index is at 633 nm, from ε∞ in a finite field, with that spectrum's dispersion.", "check_against_measurements": {"summary": "Against measurements on dense films and bulk glasses of oxides and oxynitrides, this method's mean error, and its root-mean-square error in a change, were: density 1% low and 5% (45 cases); Young's modulus 18% low and 21% (29 cases); index 1% high and 3% (34 cases); dielectric constant κ 3% low and 37% (76 cases); Tauc gap 13% low and 23% (31 cases, and 1 with no value). Over amorphous materials of all sorts, they were 1% high and 2% for 50 bond lengths, and 1% high and 13% for 53 coordination numbers. No formation energy or thermal conductivity was compared.", "properties": {"density": {"bar": "met", "least_change_taken_as_resolved": "12%"}, "Young's modulus": {"bar": "missed, with an error in a change of 21% (23% among films), against a bar of 11% and 64% for predicting no change", "least_change_taken_as_resolved": "26%"}, "refractive index": {"bar": "missed, with an error in a change of 4.1% among films, against a bar of 3.5% and 19% for predicting no change", "least_change_taken_as_resolved": "7%"}, "dielectric constant κ": {"bar": "missed, with an error in a change of 37% (45% among films), against a bar of 15% and 90% for predicting no change", "least_change_taken_as_resolved": "57%"}, "Tauc gap": {"bar": "missed, with an error in a change of 23%, against a bar of 9% and 39% for predicting no change", "least_change_taken_as_resolved": "26%"}, "mean bond length": {"bar": "missed, with an error in a change of 2.7% among films, against a bar of 2% and 22% for predicting no change", "least_change_taken_as_resolved": "4%"}, "mean coordination number": {"bar": "missed, with an error in a change of 13% (15% among films), against a bar of 10% and 69% for predicting no change", "least_change_taken_as_resolved": "17%"}}}, "atoms_in_the_cell": {"B": 8, "O": 66, "Si": 27}, "density_g_per_cm3": 2.05, "youngs_modulus_gpa": 44.065, "mean_coordination": 3.743, "mean_bond_length_angstrom": 1.573, "formation_energy_ev_per_atom": -2.866, "static_dielectric_constant": 3.517, "refractive_index": 1.443, "tauc_gap_ev": 8.415, "bulk_modulus_gpa": 25.775, "shear_modulus_gpa": 18.133, "electronic_dielectric_constant": 2.06, "hse06_gap_between_levels_at_gamma_ev": 7.275, "failures": [], "structure_from_the_learned_potential": {"cubic_cell_side_angstrom": 11.551, "positions_angstrom": {"B": [[0.439, 0.216, 0.52], [10.997, 9.728, 4.864], [1.902, 9.736, 4.693], [4.177, 3.011, 0.341], [2.354, 3.654, 1.803], [10.811, 5.895, 11.232], [10.03, 2.934, 4.437], [0.413, 8.19, 7.964]], "O": [[9.693, 0.574, 7.309], [6.07, 5.028, 10.612], [0.724, 6.043, 2.946], [5.097, 5.215, 8.193], [0.384, 5.707, 6.423], [7.757, 5.166, 8.664], [2.692, 5.639, 9.482], [4.866, 0.684, 8.944], [6.219, 2.989, 8.888], [9.769, 6.732, 3.312], [4.213, 7.596, 8.831], [5.115, 8.164, 5.012], [11.449, 8.162, 1.762], [2.022, 10.488, 5.817], [10.318, 5.987, 0.943], [0.043, 8.923, 7.063], [4.209, 9.893, 10.062], [1.832, 3.625, 7.146], [4.051, 10.387, 7.415], [3.022, 9.42, 3.953], [1.07, 0.604, 10.923], [8.397, 0.271, 9.557], [4.228, 2.629, 10.585], [0.077, 1.071, 1.511], [7.649, 7.68, 4.514], [9.949, 8.864, 4.877], [6.367, 10.054, 8.633], [10.315, 2.783, 3.118], [6.167, 5.975, 1.469], [7.86, 3.979, 0.723], [2.974, 2.815, 0.945], [2.957, 6.031, 6.933], [10.275, 4.118, 5.071], [4.867, 8.172, 2.4], [0.182, 10.44, 0.673], [0.257, 1.715, 6.093], [10.012, 5.723, 10.133], [0.781, 7.409, 8.924], [8.782, 1.483, 0.313], [3.125, 6.86, 3.839], [0.659, 9.33, 4.313], [6.403, 1.299, 10.932], [7.505, 10.686, 0.249], [5.12, 7.785, 11.372], [9.494, 6.453, 5.931], [0.73, 1.711, 8.643], [2.541, 7.903, 10.82], [9.08, 3.333, 9.986], [7.006, 9.937, 5.957], [8.839, 9.739, 8.034], [5.241, 3.54, 1.021], [10.513, 3.325, 0.619], [9.364, 9.904, 2.07], [2.126, 4.696, 4.769], [0.631, 6.028, 11.105], [1.775, 10.873, 8.538], [7.246, 8.326, 1.294], [2.688, 1.16, 6.951], [10.871, 11.013, 9.352], [9.566, 8.927, 11.487], [1.09, 3.387, 2.211], [10.05, 4.519, 7.734], [6.933, 7.886, 7.108], [10.777, 11.045, 5.141], [9.481, 1.868, 5.088], [2.951, 4.789, 2.265]], "Si": [[9.253, 7.443, 4.664], [6.3, 4.605, 9.071], [5.436, 1.905, 9.798], [2.629, 11.1, 7.152], [7.342, 9.44, 7.505], [8.301, 9.444, 0.882], [9.245, 4.701, 9.12], [4.04, 8.305, 10.3], [4.039, 8.175, 3.793], [10.431, 0.851, 5.908], [9.47, 11.146, 8.561], [1.841, 5.013, 6.322], [11.284, 2.611, 1.857], [10.981, 6.696, 2.259], [0.736, 0.26, 9.374], [10.405, 5.173, 6.288], [2.198, 5.622, 3.443], [1.671, 6.728, 10.12], [6.616, 8.373, 5.543], [9.027, 3.064, 0.04], [10.635, 9.384, 1.135], [5.828, 7.553, 1.261], [4.879, 10.634, 8.78], [7.798, 0.513, 11.024], [1.377, 2.088, 7.198], [3.774, 6.108, 8.331], [6.371, 4.627, 0.596]]}}, "structure_relaxed_by_dft": {"cubic_cell_side_angstrom": 11.548, "positions_angstrom": {"B": [[0.445, 0.219, 0.533], [10.981, 9.738, 4.838], [1.894, 9.731, 4.686], [4.176, 3.019, 0.324], [2.352, 3.666, 1.789], [10.804, 5.886, 11.243], [10.021, 2.948, 4.431], [0.398, 8.194, 7.981]], "O": [[9.687, 0.533, 7.284], [6.067, 5.026, 10.596], [0.717, 6.037, 2.977], [5.098, 5.21, 8.177], [0.393, 5.72, 6.396], [7.763, 5.17, 8.653], [2.696, 5.626, 9.482], [4.869, 0.679, 8.93], [6.23, 2.987, 8.872], [9.765, 6.749, 3.325], [4.213, 7.592, 8.836], [5.105, 8.168, 5.018], [11.456, 8.15, 1.764], [2.004, 10.464, 5.825], [10.323, 5.97, 0.964], [0.015, 8.939, 7.095], [4.187, 9.894, 10.063], [1.816, 3.627, 7.143], [4.047, 10.371, 7.409], [3.021, 9.423, 3.948], [1.074, 0.6, 10.926], [8.394, 0.27, 9.542], [4.237, 2.638, 10.562], [0.084, 1.081, 1.519], [7.638, 7.684, 4.521], [9.935, 8.875, 4.9], [6.355, 10.035, 8.646], [10.311, 2.807, 3.11], [6.175, 5.974, 1.459], [7.864, 3.975, 0.699], [2.963, 2.834, 0.919], [2.955, 6.032, 6.934], [10.272, 4.122, 5.079], [4.866, 8.16, 2.404], [0.185, 10.44, 0.695], [0.244, 1.712, 6.093], [9.991, 5.726, 10.15], [0.793, 7.409, 8.928], [8.789, 1.481, 0.3], [3.115, 6.866, 3.853], [0.649, 9.324, 4.301], [6.405, 1.297, 10.917], [7.523, 10.684, 0.248], [5.137, 7.794, 11.37], [9.485, 6.459, 5.941], [0.73, 1.711, 8.64], [2.547, 7.88, 10.833], [9.091, 3.327, 9.966], [7.005, 9.93, 5.978], [8.832, 9.71, 8.059], [5.241, 3.54, 1.01], [10.525, 3.322, 0.601], [9.372, 9.896, 2.087], [2.148, 4.682, 4.767], [0.627, 6.012, 11.101], [1.779, 10.875, 8.539], [7.251, 8.33, 1.31], [2.678, 1.155, 6.932], [10.869, 11.015, 9.353], [9.574, 8.924, 11.49], [1.091, 3.398, 2.217], [10.071, 4.537, 7.737], [6.92, 7.867, 7.118], [10.773, 11.062, 5.091], [9.469, 1.872, 5.076], [2.946, 4.808, 2.251]], "Si": [[9.242, 7.452, 4.676], [6.306, 4.604, 9.055], [5.442, 1.905, 9.78], [2.626, 11.091, 7.144], [7.334, 9.419, 7.526], [8.309, 9.444, 0.894], [9.25, 4.707, 9.116], [4.042, 8.302, 10.308], [4.035, 8.175, 3.794], [10.417, 0.85, 5.888], [9.468, 11.127, 8.556], [1.846, 5.012, 6.314], [11.285, 2.623, 1.855], [10.98, 6.691, 2.275], [0.739, 0.262, 9.378], [10.408, 5.185, 6.285], [2.201, 5.622, 3.448], [1.672, 6.712, 10.124], [6.605, 8.37, 5.554], [9.036, 3.062, 0.024], [10.643, 9.377, 1.147], [5.837, 7.551, 1.264], [4.868, 10.626, 8.779], [7.8, 0.512, 11.013], [1.37, 2.085, 7.191], [3.776, 6.103, 8.33], [6.373, 4.624, 0.584]]}}, "run_times": ["melt and quench on the learned potential PET-MAD-S 1.6 (with VASP's single points, to correct its pressure), 6 runs (101 to 104 atoms): 4,327 to 7,493 s each on 4 vCPUs (AMD EPYC, Intel Xeon).", "r²SCAN+rVV10 relaxation in VASP, 6 runs (101 to 104 atoms): 330 to 610 s each on 16 vCPUs (AMD EPYC, Intel Xeon).", "r²SCAN response to a field in VASP, 4 runs (101 to 104 atoms): 1,139 to 2,018 s each on 16 vCPUs (AMD EPYC).", "r²SCAN response to a field in VASP (again, by damped steps, as the Born charges had missed their sum rule), 2 runs (101 to 104 atoms): 1,521 to 1,716 s each on 16 vCPUs (AMD EPYC, Intel Xeon).", "r²SCAN+rVV10 force constants in VASP, 4 runs (101 to 104 atoms): 496 to 1,192 s each on 16 vCPUs (AMD EPYC).", "r²SCAN+rVV10 elastic constants in VASP, 6 runs (101 to 104 atoms): 534 to 1,659 s each on 16 vCPUs (AMD EPYC, Intel Xeon).", "HSE06 levels in VASP, 4 runs (101 to 104 atoms): 151 to 190 s each on 16 vCPUs (AMD EPYC, Intel Xeon).", "r²SCAN optical spectrum in VASP, 4 runs (101 to 104 atoms): 597 to 761 s each on 16 vCPUs (AMD EPYC)."]}